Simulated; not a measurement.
{"material": "amorphous Ge₃₄Te₃₉Se₂₇", "family": "selector and phase-change alloys", "design": {"base": "Se", "second": "Ge", "second_percent": 34, "third": "Te", "third_percent": 39, "fourth": null, "fourth_percent": 0}, "nominal_atomic_percent": {"Ge": 34.0, "Se": 27.0, "Te": 39.0}, "method": "A learned potential (a NEP) cooled 6 melts of about 100 atoms (starting temperature 1200 K) at 0.7 K/ps, under 0.3 GPa, and another, PET-MAD, annealed them. r²SCAN+rVV10 then relaxed each glass's atoms and volume at 0 K. The melts were cooled under a load, which was chosen to bring six trial glasses near their measured densities. So fast a quench leaves more disorder than a real glass has, and the composition may really crystallise or unmix. VASP then calculated the cells in r²SCAN+rVV10 at one k-point, without spin. A cell counts as relaxed if no force is over 0.15 eV/Å. A learned potential proposes how the ions follow a strain or a field, and directions in which it slides are pinned. That can leave one cell's modulus a fifth too high. The moduli are Voigt's averages, an upper bound. Neighbours are counted within 0.4 Å of the sum of their covalent radii but not across four-membered rings, and their means are over the atoms. The mean bond length averages each kind of bond's median. The formation energy is from the elements' crystals and molecules, whose runs had their own cutoff and k-meshes, with no correction. The electrons' responses are plain r²SCAN's. The spectrum is of independent electrons on a finer mesh, with the empty bands raised by HSE06's shift. Tauc's line is fitted where α is 100,000 to 400,000 per cm. The index is at 1550 nm, from that spectrum alone. The index leaves out the defects' absorption, below the Tauc gap or under 0.25 eV in r²SCAN. A nearly gapless cell's index can be a fifth from the others'.", "check_against_measurements": {"summary": "Against measurements on chalcogenide films and glasses, this method's mean error, and its root-mean-square error in a change, were: density 3% low and 4% (32 cases, and 1 with no value); Young's modulus 14% low and 20% (32 cases); index 7% high and 11% (18 cases); dielectric constant κ 4% high and 24% (8 cases, and 2 with no value); Tauc gap 22% low and 29% (27 cases). Over amorphous materials of all sorts, they were 1% high and 2% for 50 bond lengths, and 1% high and 13% for 53 coordination numbers. Between like materials the Tauc gap did no better than predicting no change. There were too few cases to judge dielectric constant κ. No formation energy or thermal conductivity was compared.", "properties": {"density": {"bar": "met", "least_change_taken_as_resolved": "10%"}, "Young's modulus": {"bar": "missed, with an error in a change of 20%, against a bar of 13% and 44% for predicting no change", "least_change_taken_as_resolved": "22%"}, "refractive index": {"bar": "missed, with an error in a change of 11%, against a bar of 3.5% and 22% for predicting no change", "least_change_taken_as_resolved": "13%"}, "mean bond length": {"bar": "missed, with an error in a change of 2.7% among films, against a bar of 2% and 22% for predicting no change", "least_change_taken_as_resolved": "4%"}, "mean coordination number": {"bar": "missed, with an error in a change of 13% (15% among films), against a bar of 10% and 69% for predicting no change", "least_change_taken_as_resolved": "17%"}}, "failed": {"Tauc gap, between like materials": "an error in a change of 29%, against a bar of 9% and 24% for predicting no change"}}, "remarks": ["Tauc's line is fitted to the cells' mean r²SCAN spectrum of independent electrons, raised by that much, where α is 100,000 to 400,000 cm⁻¹."], "density_g_per_cm3": {"mean": 4.937, "standard_error": 0.029, "cells": 6}, "youngs_modulus_gpa": {"mean": 20.016, "standard_error": 1.375, "cells": 6}, "refractive_index": {"mean": 3.662, "standard_error": 0.141, "cells": 4}, "static_dielectric_constant": {"mean": 19.468, "standard_error": 2.264, "cells": 3}, "tauc_gap_ev": {"mean": 0.743, "standard_error": 0.105, "cells": 4}, "mean_coordination": {"mean": 2.7, "standard_error": 0.014, "cells": 6}, "mean_bond_length_angstrom": {"mean": 2.552, "standard_error": 0.006, "cells": 6}, "formation_energy_ev_per_atom": {"mean": -0.044, "standard_error": 0.004, "cells": 6}, "reuss_lower_bound_on_youngs_modulus_gpa": 18.069, "neighbours": {"Ge": {"Ge": {"number": 0.265, "median_distance_angstrom": 2.508}, "Se": {"number": 1.588, "median_distance_angstrom": 2.396}, "Te": {"number": 1.848, "median_distance_angstrom": 2.638}}, "Se": {"Ge": {"number": 2.0, "median_distance_angstrom": 2.396}, "Te": {"number": 0.062, "median_distance_angstrom": 2.567}}, "Te": {"Ge": {"number": 1.611, "median_distance_angstrom": 2.638}, "Se": {"number": 0.043, "median_distance_angstrom": 2.567}, "Te": {"number": 0.615, "median_distance_angstrom": 2.824}}}, "spectrum": {"note": "Near and below the gap it includes the defect states that so fast a quench leaves.", "photon_energy_ev": [0.2, 0.7, 1.2, 1.7, 2.2, 2.7, 3.2, 3.7], "epsilon_2": [0.0, 0.787, 3.985, 7.119, 9.163, 9.733, 9.71, 9.809]}, "notes_on_the_results": {"remarks": ["Cell 3 gave no response to a field. The electrons didn't reach self-consistency.", "HSE06's highest filled and lowest empty levels at Γ, which may be a defect's, lie 0.85, 0.62, 0.81, 0.60 eV apart in the cells. It puts the six levels on each side of the gap 0.36 eV further apart, on average, than r²SCAN does.", "The cells' own indices are 3.439, 3.586, 3.549, 4.052, and those cells' mean density is 4.906 g/cm³.", "These cells' mean spectrum absorbs at the index's wavelength (α is about 10,000 cm⁻¹), so that figure is the real part."]}, "run_times": ["melt and quench on a learned NEP in LAMMPS, and an anneal on PET-MAD-S 1.6, 6 runs (100 atoms): 1,105 to 1,145 s each on 4 vCPUs (AMD EPYC).", "r²SCAN+rVV10 relaxation in VASP, 6 runs (100 atoms): 768 to 1,789 s each on 16 vCPUs (AMD EPYC).", "r²SCAN response to a field in VASP, 3 runs (100 atoms): 3,252 to 7,181 s each on 16 vCPUs (AMD EPYC).", "r²SCAN+rVV10 force constants in VASP, 3 runs (100 atoms): 691 to 853 s each on 16 vCPUs (AMD EPYC).", "r²SCAN+rVV10 elastic constants in VASP, 6 runs (100 atoms): 1,139 to 1,804 s each on 16 vCPUs (AMD EPYC).", "HSE06 levels in VASP, 4 runs (100 atoms): 159 to 401 s each on 16 vCPUs (AMD EPYC).", "r²SCAN optical spectrum in VASP, 4 runs (100 atoms): 751 to 895 s each on 16 vCPUs (AMD EPYC).", "r²SCAN response to a field in VASP, with no result: 8,760 s on 16 vCPUs (AMD EPYC)."]}